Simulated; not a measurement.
{"formula": "V2AlC", "space_group": "P6_3/mmc", "property": "the optical frequencies, with the atoms that move in each", "method": {"name": "lattice dynamics at Γ, starting from the crystal as relaxed in LAK", "program": "VASP 6.6.1", "run_in": "LAK", "as_run": ["VASP calculated the vibrations at Γ from displacements in LAK, for the relaxed crystal."], "in_general": "The harmonic frequencies at the zone centre of the primitive cell are calculated in the ground state's own method and magnetic order, for a metal or an insulator. They leave out the longitudinal shift, anharmonicity and the rest of the zone, so they can't show that a crystal is stable. Against 15 or more crystals' measurements, r²SCAN's and HSE06's highest frequency was typically 2 or 3% off, more if soft. Our DFT code gives the force constants, or VASP the forces on displaced atoms, from which our own scripts take them. The scripts impose the crystal's symmetry and the acoustic sum rule, and find the modes."}, "notes": ["VASP calculated the vibrations at Γ from displacements in LAK, for the relaxed crystal."], "values": {"lowest_optical_vibration_at_Γ_in_cm⁻¹": 113, "highest_vibration_at_Γ_without_the_longitudinal_shift_in_cm⁻¹": 697}, "structure": {"cell": {"a": 2.898, "c": 13.219}, "sites": [["V", "4f", "1/3", "2/3", 0.5862], ["Al", "2c", "1/3", "2/3", 0.25], ["C", "2a", 0, 0, 0]], "relaxed_in": "LAK", "starting_structure": "a calculated one from the Materials Project"}, "notes_on_the_results": {"notes": ["Optical vibrations at Γ in cm⁻¹, each with the element that has the largest share of its kinetic energy: 113 (×2, 90% V), 163 (×2, 84% Al), 168 (90% V), 202 (×2, 81% Al), 255 (×2, 100% V), 259 (×2, 84% V), 270 (63% Al), 365 (81% Al), 365 (100% V), 405 (63% V), 655 (90% C), 655 (90% C), 696 (×2, 90% C), 697 (×2, 90% C).", "Each element's frequency in cm⁻¹, if one of its atoms moved in every primitive cell, all in step, with the other atoms held, as a root mean square over sites and directions: V 272, Al 240 and C 648. That leaves out the forces between an atom and its own copies, the nearest 2.9 Å away, so an atom that moved alone could be far faster. The root mean square of all the frequencies at Γ, with the three acoustic ones as zero, is 395 cm⁻¹."]}, "run_times": {"this_calculation": ["VASP, LAK forces in one displaced cell for Γ phonons, 8 runs (8 atoms, 1,156 k-points): 2.3 to 11 min each on 16 vCPUs, summing to 57 min."]}}